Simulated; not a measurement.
{"formula": "Ag2CO3", "space_group": "C2/c", "property": "orbital make-up of the electronic states", "method": {"name": "r²SCAN, with Löwdin's projections of the states", "program": "our DFT code", "known_error": "In our tests on 61 crystals, our DFT code and VASP agreed within 0.05 eV on a centre and 1 point on a share nine times in ten, but another choice of orbitals often changes a share by 10 to 60% of itself, and typically moves a centre by 0.1 eV, or by 0.3 for an early metal's d and 0.7 for a metal's p."}, "notes": ["Our DFT code projects the states on free atoms' orbitals, made orthogonal by Löwdin's method, and our own script averages over energy, so counts and shares are approximate.", "A shell's centre is the mean energy of the middle 80% of its filled states, over all its element's atoms, and its marks are the means around their 10% and 90% points. Its count includes its share of the bonds, so a formally empty shell has one too.", "What a shell has below the lowest energy that is counted, as in the 2s bands of N, O and F, is left out, so its count can be short.", "Energies are from the valence-band top, and states are counted down to −12 eV. A shell may have gaps between its marks, so its centre is a mean and needn't be a level. Weight in a distant band can pull a mark far out, and the centre too.", "The shares of the highest filled and the lowest empty state are means over any states that are degenerate with them. Those within 0.3 eV can differ, since a flatter band nearby can outweigh that state.", "The remaining notes are on the crystal's structure and ground state.", "r²SCAN puts Cu's and Ag's filled d levels too high, so such a compound's gap is typically 0.8 to 1.5 eV too narrow, and can close."], "caution": "Some of these results are doubtful; see the notes after them.", "values": {"filled_shells": {"Ag 4d": {"electrons_per_atom": 9.9, "centre_eV": -2.44, "lower_mark_eV": -4.0, "upper_mark_eV": -1.2}, "C 2p": {"electrons_per_atom": 1.4, "centre_eV": -7.23, "lower_mark_eV": -7.9, "upper_mark_eV": -4.8}, "O 2p": {"electrons_per_atom": 4.8, "centre_eV": -4.45, "lower_mark_eV": -8.5, "upper_mark_eV": -1.1}}, "shares_within_0.3_eV_of_the_valence_band_top_percent": {"O 2p": 57, "Ag 4d": 42, "the rest": 1}, "shares_within_0.3_eV_of_the_conduction_band_bottom_percent": {"Ag 4d": 8, "O 2p": 6, "the rest": 85}, "shares_of_the_highest_filled_state_percent": {"O 2p": 60, "Ag 4d": 39, "the rest": 1}, "shares_of_the_lowest_empty_state_percent": {"Ag 4d": 9, "O 2p": 3, "the rest": 87}}, "structure": {"cell": {"a": 9.43, "b": 5.965, "c": 6.411, "beta": 120.91}, "sites": [["Ag", "8f", 0.1484, 0.0533, 0.237], ["C", "4e", 0, 0.5338, 0.25], ["O", "4e", 0, 0.7482, 0.25], ["O", "8f", 0.1321, 0.4251, 0.3003]], "relaxed_in": "r²SCAN", "starting_structure": "a calculated one from the Open Quantum Materials Database"}, "ground_state": {"method": "r²SCAN", "program": "our DFT code", "energy_above_hull_meV_per_atom": 51, "magnetic_order": "none"}, "notes_on_the_results": {"notes": ["The rest of the states lies in shells that aren't named, such as most elements' outer s, or in no orbital, as between the atoms. At the conduction-band bottom it is so large that the named shells are a poor description. Most metals' empty p shells aren't projected on, so their neighbours' counts and shares take in part of that weight.", "The remaining notes are on the crystal's structure and ground state.", "The crystal lies 51 meV per atom above another structure of this formula, a measured one (COD 1007035) in space group P2_1/m."]}, "run_times": {"this_property": ["Our DFT code, r²SCAN single point with density of states (12 atoms, 6×6×6 k-mesh, 1,440-point k-mesh for the density of states): 20 s on 16 vCPUs (AMD EPYC)."]}}